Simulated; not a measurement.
{"formula": "Y6Ni2N", "space_group": "P2_1/c", "property": "plasma frequency and Fermi velocity", "method": {"name": "r²SCAN", "program": "The DFT code and BoltzTraP2 26.3.1", "known_error": "In our tests on 28 metals, its plasma frequencies missed the measured ones by 13% in the median and were mostly too high, most of all in the magnets Fe and FeSn, at 1.7 and 2.6 times the measured."}, "notes": ["BoltzTraP2 interpolated the bands from 7965 irreducible k-points. The sums over the Fermi surface are at 300 K, without spin–orbit coupling. The plasma frequency is Drude's, unscreened. All electrons are taken to have one mean free path λ, which isn't calculated. Correlations that make electrons heavier are left out."], "structure": {"cell": {"a": 6.377, "b": 6.8, "c": 11.407, "beta": 122.84}, "sites": [["Y", "4e", 0.1145, 0.0411, 0.2388], ["Y", "4e", 0.2441, 0.6955, 0.0654], ["Y", "4e", 0.3688, 0.1811, 0.0608], ["Ni", "4e", 0.2966, 0.0888, 0.7587], ["N", "2a", 0, 0, 0]], "relaxed_in": "r²SCAN", "starting_structure": "a calculated one from the Alexandria database"}, "values": {"plasma_frequency_eV": 1.69, "rms_fermi_velocity_1e5_m_per_s": 1.56, "resistivity_times_mean_free_path_1e-16_ohm_m2": 29.4, "lowest_plasma_frequency_eV": 1.57, "highest_plasma_frequency_eV": 1.79, "resistivity_times_mean_free_path_along_best_axis_1e-16_ohm_m2": 25.7, "resistivity_times_mean_free_path_along_worst_axis_1e-16_ohm_m2": 34.8}, "ground_state": {"method": "r²SCAN", "program": "dft", "energy_above_hull_meV_per_atom": 28, "magnetic_order": "none"}, "notes_on_the_results": {"notes": ["The plasma frequency is 1.79 eV along b, 1.70 at 10° from the normal to the ab plane and 1.57 at 10° from a, with a root mean square of 1.69. On their own k-mesh, these sums have 1.03 states per eV and atom at the Fermi level.", "The resistivity times λ is 25.7 × 10⁻¹⁶ Ω m² along b, 28.9 at 5° from the normal to the ab plane and 34.8 at 5° from a, with a harmonic mean of 29.4."]}, "run_times": {"this_property": ["r²SCAN single point with band energies, 23 runs (18 atoms, 96 k-points): from 19 s (bands at 63 k-points) to 90 s (bands at 885 k-points) on 16 vCPUs (AMD EPYC), summing to 23 min.", "BoltzTraP2, band interpolation and Boltzmann transport, 5 runs (18 atoms, 11 bands): from 2 s (63 irreducible k-points) to 34 s (2,803 irreducible k-points) on 4 vCPUs (Intel Xeon), summing to 47 s.", "BoltzTraP2, band interpolation and Boltzmann transport (18 atoms, 11 bands, 7,965 irreducible k-points): 2.7 min on 32 vCPUs (AMD EPYC).", "Together these used 7.5 vCPU-hours."]}}